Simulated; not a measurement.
{"formula": "Ca(SCN)2", "space_group": "C2/c", "property": "point defect", "of": {"defect": "interstitial H"}, "method": {"name": "HSE06 supercell at one k-point, with the atoms held where r²SCAN left them after a search in PBEsol, and corrected for its size", "program": "VASP 6.6.1, with our DFT code for the band gap and the permittivities, and pydefect 0.10.1 for the correction", "known_error": "Hydrogen's levels were 0.09 eV from measured ones on average in eight semiconductors, though in wide gaps it came out deep where a shallow state is also seen; it binds localised holes less deeply than our study in r²SCAN, by up to 2 eV in the widest gaps."}, "notes": ["Charges from +1 to −1 were calculated, in a supercell of 56 atoms whose images lie 10.1 Å apart. There, at one mean-value k-point, away from Γ, VASP relaxed eleven defect structures with PBEsol, and then, with r²SCAN, the best at each charge that the defect held. A relaxation stops, often at its first step in the second functional, once it is predicted to gain under 4 meV more in the first or 8 meV in the second, and that gain is counted. One that runs out of steps may have up to 50 meV left. The size correction (after Kumagai and Oba) uses a static permittivity of 5.7 to 8.6 by axis.", "Only its likeliest places were calculated, so a lower one may have been missed. Only the nearest neighbours are listed, so longer bonds may be left out.", "The remaining notes are on the crystal's structure and ground state.", "The gap in r²SCAN is typically 20 to 30% too narrow, by our tests."], "caution": "Some of these results are doubtful; see the notes after them.", "structure": {"cell": {"a": 9.754, "b": 6.404, "c": 7.761, "beta": 90.29}, "sites": [["Ca", "4e", 0, 0.0883, 0.25], ["C", "8f", 0.1162, 0.3599, 0.8979], ["N", "8f", 0.0566, 0.2128, 0.95], ["S", "8f", 0.2006, 0.4426, 0.3233]], "relaxed_in": "r²SCAN", "starting_structure": "a measured one from the Crystallography Open Database"}, "values": {"host_band_gap_eV": 4.6, "stable_charges": [1, -1], "transition_levels": [{"charges": "+1/-1", "above_valence_band_eV": 2.21, "below_conduction_band_eV": 2.39}]}, "ground_state": {"method": "r²SCAN", "program": "our DFT code", "energy_above_hull_meV_per_atom": 193, "magnetic_order": "none"}, "notes_on_the_results": {"notes": ["VASP then ran HSE06 on four of the defect's structures and on the perfect cell, with the atoms held. Those are the states that were stable in r²SCAN or might become so, and the hybrid hasn't tested any other charge. The valence-band top is the perfect cell's highest level, moved by r²SCAN's step from its k-point to the true top, and the gap of 4.6 eV is HSE06's by our DFT code.", "As the Fermi level rises through the gap, the defect's charge goes from +1 to −1. (+1/−1) lies 2.21 eV above the valence-band top and 2.39 eV below the conduction-band bottom. It takes more than one electron at once (negative U), and there the charge 0 lies 0.21 eV higher.", "Counting from the valence-band top, the study from r²SCAN's energies, in the same gap, has (+1/0) unsettled at 1.89 eV; (0/−1) at 2.45 eV. That study's energy at a charge of 0 isn't plain r²SCAN's, whose self-interaction tends to spread a carrier. The trapped hole's energy is taken from its orbital, as calculated in the same structure without that carrier.", "At a charge of +1, it has 1 N at 1.04 Å. At a charge of −1, it has 1 C at 1.11 Å.", "At a charge of 0, HSE06 leaves a force of 0.7 eV/Å, net of any in the perfect cell, on an atom of a localised state that misses being stable by 0.21 eV, so that state might gain up to some tenths of an eV by relaxing. With self-interaction taken out, the study in r²SCAN traps a hole 2.45 eV from the valence-band top, at a charge of 0. Methods can differ by half an eV or more on such a carrier, even on one structure.", "HSE06 often makes so wide a gap too narrow, by a few tenths of an eV or, in the widest, by over 2 eV, so levels may lie further from one edge or both than is given, and one just inside the true gap may be missed."]}, "run_times": {"this_property": ["Our DFT code, r²SCAN single point (14 atoms, 48 k-points): 9 s on 4 vCPUs (Intel Xeon Platinum 8488C).", "Our DFT code, HSE06 single point with band energies (14 atoms, 24 k-points, bands at 7 k-points): 73 s on 16 vCPUs (AMD EPYC).", "Our DFT code, r²SCAN single point with band energies (14 atoms, 75 k-points, bands at 4 k-points): 12 s on 4 vCPUs (AMD EPYC).", "Our DFT code, r²SCAN DFPT Γ-point phonons, permittivity and Born charges with their ground state (14 atoms, 48 k-points, further k-points of its own for the field's response): 26 s on 16 vCPUs (AMD EPYC).", "pydefect, finite-size charge corrections, 20 runs: 2 to 4 s each on 4 vCPUs, summing to 50 s.", "Its runs, timed or not, include those on the perfect crystal, and the semilocal search for the defect's structures."]}}